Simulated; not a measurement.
{"film": "amorphous In–Ga–Zn oxide (In:Ga:Zn = 1:3:2)", "defect": "one added H", "method": "Plane-wave PAW DFT in VASP 6.6.1, with the potentials In_d, Ga_d_GW, Zn, O and H, at 450 eV, in a periodic amorphous cell of about 72 metal atoms, made self-consistent at the one k-point (¼, ¼, ¼). Each run begins with a rough one in PBEsol, which in a charged cell gives a BRMIX warning, as it starts from neutral atoms. Every run is a single point at a structure that r²SCAN relaxed in our DFT code, in a cell that a learned potential had quenched. A defect's structure is a minimum from a search about one site. It needn't be the lowest there, nor its charge the stable one. The cell has one defect for about 100 O, and a uniform background cancels any charge. Its O are matched to the perfect film's by the least movement, which also names any vacant site, and a distance from the defect is from the nearest of that site and its H. r²SCAN and LAK are meta-GGAs, and HSE06 is a screened hybrid. A shift is a core electron's binding energy, as XPS sees it, less its element's mean in the perfect cell. An initial-state shift has no hole, and is that of the depth of r²SCAN's 1s level, for the metals too. A shift with the hole comes from the cost in total energy of taking an electron from one atom's O 1s, In 3d, Ga 2p or Zn 2p shell and out of the cell, while the valence electrons relax, without spin, and the atoms and the other core electrons are held. That cost less the 1s level's depth is set against its mean over eight O, or two atoms of that metal, drawn at random from the perfect cell, and the difference is added to the initial-state shift. A defect's cell is aligned with the perfect one on the levels of the half of the atoms that lie furthest from the defect. The atoms described are any hydroxyl's O, the nearest metal to any H on metal and, where electrons are trapped, the nearby metal or pair of metals whose spheres gain most s electrons in r²SCAN. Beside an H, those must also match the metals that hold the electrons in our DFT code. If that leaves no O or no metal, the most changed one is added, which is that within 4 Å whose 1s level the defect moves most, up or down. In, Ga and Zn count as bonded to O within 2.65, 2.35 and 2.5 Å, and to H within 2.45, 2.2 and 2.25, and H to O within 1.3.", "film's_making": "The film is modelled by 8 cubic, periodic and stoichiometric cells of 168 atoms, with no surface and no hydrogen of their own. A learned potential cooled each from a melt, at 10 K/ps from 1,900 to 700 K, at no pressure. r²SCAN relaxed the cells to zero pressure, though a cube keeps a shear stress of about 1 GPa, and aged them: it put a vacancy (neutral, and +2) or a proton at each O, or a hydride beside each metal atom, relaxed, undid that and relaxed again, and kept any form that was over 0.04 eV lower with no O–O or metal–metal bond. A wider search can still find lower ones. A sputtered or ALD film isn't made so, and its structure may differ.", "known_errors": "An initial-state shift can have the wrong sign beside a defect: in our first 450 or so defects, r²SCAN's hole added 0.4 to 1.0 eV at a hydroxyl, and took 0.3 to 1.0 eV from a metal with trapped electrons, 0.2 ± 0.1 from a hydride's metal and 0.1 ± 0.2 from an O beside a vacancy. Beside a charged defect that was alone, with no free carriers, the shifts would be roughly 0.2 eV higher for each positive charge and lower for each negative one, which can be 100% of them, and that isn't added. The few drawn atoms leave the zero of the shifts with a hole unsure by about 0.04 eV, or 8% of a shift of 0.5 eV. In five defects' cells, a cutoff of 600 eV or four k-points moved r²SCAN's shifts by at most 0.01 eV, or 2% of their mean size. Between gases, such shifts were within about 5% of those of PySCF with all electrons, though each metal had only two or three gases. No larger cell was tried, and no second code has repeated a film.", "lab_check": "Against hydroxyls' measured O 1s shifts in eight crystalline hydroxides and oxyhydroxides, r²SCAN's were 14% (0.16 eV) off on average, mostly too small, which passes our bar of 25%. LAK's and HSE06's were 12% off. In amorphous InGaZnO₄, ZnGa₂O₄ and ZnAl₂O₄, seven separations of O 1s from a metal's line, less the same in that metal's own oxide, were 92% (0.23 eV) off in r²SCAN, which misses that bar, though the sources themselves scatter by 0.1 to 0.3 eV. The shifts of metal–metal bonds in GaSe and InSe had the right sign and were 33% too small, but are too few for a test. No shift at a vacancy or a hydride was checked.", "series": "XPS shifts: added H atoms in amorphous In–Ga–Zn oxide (In:Ga:Zn = 1:3:2)", "cell": {"name": "cell 3, site 72", "atoms_with_no_defect": "In12 Ga36 Zn24 O96", "side_Å": 12.78, "film's_density_g/cm³": 5.48}, "charge": "+1", "hydrogen_is": "a hydroxyl", "atoms_within_4_Å_of_the_defect_or_described_below,_by_their_numbers_in_this_cell,_xyz_in_Å": "H 168: 0.00 0.00 0.00; O 144: 0.82 0.49 -0.16; O 161: -1.20 -0.34 -1.72; Zn 70: 0.03 2.40 0.17; In 8: 0.85 -0.52 -2.24; O 121: -0.97 -2.43 0.51; In 3: 2.61 -0.48 0.85; O 159: -2.04 1.97 0.27; Ga 24: -2.03 -1.82 -0.92; Zn 64: -0.44 -1.81 2.23; O 74: 1.36 -1.12 2.51; Ga 45: 0.71 0.76 2.95; Ga 22: -2.64 1.03 -1.35; O 165: 0.04 2.35 2.11; O 112: -1.05 -0.07 3.01; O 72: 2.68 -1.37 -1.16; Zn 63: -2.32 1.13 2.13; O 81: 0.42 -2.70 -1.98; O 80: 2.45 1.18 2.32; O 117: -3.46 -0.58 -0.80; O 104: -0.10 3.53 -1.42; O 75: 2.55 0.61 -2.93; O 99: 3.79 1.22 0.14", "atoms": [{"line": "O 1s of atom 144", "is": "a hydroxyl's O", "neighbours_(and_how_many_O_each_metal_has)": "Zn at 2.08 Å (5 O), In at 2.27 Å (6 O), In at 2.32 Å (6 O); H at 0.971 Å", "from_the_defect_Å": 0.97, "in_the_perfect_film": "Zn at 1.93 Å (5 O), In at 2.10 Å (6 O), In at 2.12 Å (6 O)", "moved_from_there_Å": 0.14, "initial-state_shift_in_r²SCAN_eV": 1.02, "of_which_the_change_from_the_perfect_film_eV": 1.68, "shift_with_the_hole_eV": {"r²SCAN": 1.6, "LAK": 1.76, "HSE06": 1.62}}, {"line": "In 3d of atom 8", "is": "the most changed metal within 4 Å", "neighbours": "O at 2.12, 2.15, 2.16, 2.24, 2.29 and 2.32 Å; nearest metal Ga at 3.02 Å", "from_the_defect_Å": 2.46, "in_the_perfect_film": "O at 2.10, 2.17, 2.18, 2.23, 2.30 and 2.34 Å; nearest metal Ga at 3.06 Å", "moved_from_there_Å": 0.12, "initial-state_shift_in_r²SCAN_eV": 0.33, "of_which_the_change_from_the_perfect_film_eV": 0.33, "shift_with_the_hole_eV": {"r²SCAN": 0.25, "LAK": 0.27, "HSE06": 0.29}}], "other_atoms_within_4_Å": {"columns": "the atom (and its neighbours), its distance from the defect in Å, its initial-state shift in r²SCAN, and the change in that from the perfect film, in eV", "rows": ["O 161 (InGa2) 2.12 -0.12 0.04", "Zn 70 (5 O) 2.40 -0.08 0.32", "O 121 (Ga2Zn) 2.67 0.36 0.00", "In 3 (6 O) 2.79 0.13 0.28", "O 159 (Ga2Zn2) 2.84 0.23 0.10", "Ga 24 (4 O) 2.87 0.47 0.06", "Zn 64 (4 O) 2.91 0.04 0.04", "O 74 (InGaZn2) 3.06 0.23 0.09", "Ga 45 (5 O) 3.12 -0.06 0.01", "Ga 22 (5 O) 3.14 -0.19 0.01", "O 165 (Ga2Zn) 3.16 -0.31 0.03", "O 112 (InGaZn2) 3.19 0.12 0.04", "O 72 (In3Ga) 3.23 0.19 0.15", "Zn 63 (4 O) 3.34 -0.04 0.06", "O 81 (InGa2) 3.38 0.01 0.01", "O 80 (InGa2) 3.57 -0.61 0.12", "O 117 (Ga3) 3.60 0.03 0.10", "O 104 (Ga2Zn) 3.81 0.20 0.06", "O 75 (In2GaZn) 3.94 0.41 0.19", "O 99 (InGa2Zn) 3.99 0.40 0.33"]}, "initial-state_shifts_in_r²SCAN_of_the_cell's_95_O_other_than_a_hydroxyl's": {"mean_change_from_the_perfect_film_of_the_13_within_4_Å_eV": 0.1, "greatest_eV": {"here": 0.91, "at_the_same_sites_in_the_perfect_film": 0.83}, "number_over_+0.8_eV": {"here": 1, "at_the_same_sites_in_the_perfect_film": 1}}, "rough_addition_to_the_shifts_beside_the_defect_if_it_were_alone,_with_no_background_or_free_carriers,_as_a_point_charge_in_the_film's_calculated_static_permittivity_eV": 0.23, "mean_seconds_for_one_hole_on_16_vCPUs,_with_the_last_two_starting_from_r²SCAN's_orbitals": {"the start in PBEsol": 320, "r²SCAN": 580, "LAK": 594, "HSE06": 3088}, "run_times": ["r²SCAN ground state, with core levels and field gradients, in VASP, 2 runs (168 to 169 atoms): 745 to 757 s each on 16 vCPUs (AMD EPYC).", "single points with a core hole in r²SCAN, then LAK, then HSE06, in VASP, 2 runs (169 atoms): 3,616 to 5,549 s each on 16 vCPUs (AMD EPYC, Intel Xeon).", "LAK ground state, with core levels and field gradients, in VASP (169 atoms): 737 s on 16 vCPUs (Intel Xeon).", "HSE06 ground state, with core levels and field gradients, in VASP (169 atoms): 3,267 s on 16 vCPUs (Intel Xeon)."]}